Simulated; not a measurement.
{"step": "CHNH2* → NH2* + CH*", "face": "CoAl(110)", "about": "Part of a network of reactions for the thermal atomic layer deposition of CoAl on itself. The slab was cut from the crystal at rev-vdW-DF2's lattice (a = 2.839 Å), and is 6.2 Å thick, with its lowest 50% of atoms held and Al and Co outermost. It's the face that NiAl and RhAl have lowest in rev-vdW-DF2, and its surface energy is 5% above that of CoAl's own lowest, (210), at the middle of the film's range of chemical potentials. In rev-vdW-DF2's tests of this slab with Cl, CO and an adatom, a finer k-mesh than the energies' moved an energy of adsorption by up to 0.02 eV (0.8%), a wider cell (where the site was the same) by 0.006 eV (0.3%), and more held layers by 0.04 eV (1.9%), where the percentages are of those energies' mean size. The clean slab has no moment in rev-vdW-DF2, but r²SCAN+rVV10 has a magnetic state that is 41 meV an atom lower, which isn't used.", "method": "Plane-wave PAW DFT in our DFT code. rev-vdW-DF2 made the structures and vibrations, from starts that learned potentials proposed, and r²SCAN+rVV10, optB88-vdW and RPBE are single points on those structures. optB88-vdW is close kin to rev-vdW-DF2, so their agreement shows little, and RPBE has no dispersion, so it binds large fragments too weakly. A star marks what is adsorbed. Each fragment is alone in its cell on a clean face, where a film that grows is crowded and rough. Energies are electronic, with no zero-point energy unless they say so. The slab is Al32Co32, with its lowest 32 atoms held, in a cell of 0.91 nm² by 22.5 Å, with a dipole correction. Its k-mesh is 2×2 shifted for structures and 3×3 shifted for energies, which are extrapolated from a Gaussian smearing of 0.2 eV. Each energy had a search for lower electronic states. rev-vdW-DF2's also tested for a magnet, and the other methods have spin only where it found one. Wavenumbers are with the slab held still, so by the reduced mass the stretch of a bond to one of its atoms is too low, by up to about half where that atom is much the lighter. Reactants and products are each at their lowest found, and apart, from runs that aren't among those timed here. Atoms count as bonded within 1.22 times the sum of their covalent radii plus 0.1 Å, and hollows of different stacking aren't told apart.", "search": "The learned potential PET-MAD began 18 scans and 40 guesses with the bonds half made, and refined the lowest, which it also tried at 24 other places. Another learned potential climbed from 32 copies of the lowest tops. DFT tried 2 of the lowest paths, and a lower one may exist. Moves between sites and conformers are taken to be faster than the step. One calculator jumped between all these structures, which is the likely cause of any warning on its trajectory's energy.", "known_errors": ["Against 15 barriers of small molecules on Ru, Rh, Ir and NiAl, derived from measurements (three are those of functionals that match molecular beams, one of them RPBE), the mean absolute error was 0.41 eV (46% of the mean size) in rev-vdW-DF2, 0.50 (55%) in r²SCAN+rVV10, 0.35 (39%) in optB88-vdW and 0.16 (18%) in RPBE. On average rev-vdW-DF2 put the 7 from the gas 0.56 eV (77%) too low, the 5 splittings on the surface 0.29 eV (31%) too low and the 3 recombinations 0.28 eV (22%) too high. In rev-vdW-DF2, 29 differences between them of over 0.2 eV (0.87 on average) were 58% off, and 86% had the right sign. So rev-vdW-DF2 missed our pass mark (0.2 eV and 25%, with differences under 50% off and 85% right in sign). RPBE met it. Trends between faces are barely tested. No measured case had a halogen, a precursor or a large ligand, or was on Mo or a silicide.", "A random 162 steps were searched again on PET-MAD alone, about three times as hard and from another seed. In rev-vdW-DF2 its top was over 0.1 eV lower (about 14% of a typical barrier) in 24, and that much higher in 11. Only 10 of the lower ones were converged saddles that lead to the products, and those were at most 0.5 eV lower.", "As a test of the program alone, VASP made r²SCAN+rVV10 single points on the same structures for 1099 steps of smaller fragments without spin. Its barriers differed from our DFT code's by a mean 0.004 eV (0.6% of their mean size), and by at most 0.03."], "outcome": "The top is a saddle that was converged on DFT's forces, with a negative curvature along its mode. DFT relaxations from its two sides gave the structures before and after it. Those could stop at 0.05 eV/Å, so either may be a shelf and no true minimum.", "top_above_the_reactants_eV": {"rev-vdW-DF2": 0.55, "r²SCAN+rVV10": 0.7, "optB88-vdW": 0.46, "RPBE": 0.49, "range": "0.24 eV, 44% of their mean size (0.24 eV without RPBE)"}, "reaction_energy_eV": {"rev-vdW-DF2": -0.62, "r²SCAN+rVV10": -0.67, "optB88-vdW": -0.69, "RPBE": -0.58, "range": "0.11 eV, 17% of their mean size (0.07 eV without RPBE)", "signs": "agree"}, "rates": {"about": "By transition-state theory, at kT/h over the highest in free energy of the top and the two sides, with no tunnelling, diffusion or count of equivalent paths. Where two fragments meet, a constant is per site, and is to be multiplied by both coverages. The adsorbate's atoms vibrate harmonically on a rigid slab, with imaginary modes and those under 50 cm⁻¹ raised to that, which understates the entropy of what is loosely bound.", "°C": [200, 300, 400], "forward": {"rev-vdW-DF2_zero_point_change_to_the_top_eV": -0.12, "rev-vdW-DF2_prefactor_over_the_top_at_300_°C_per_s": "2.0e+13", "log10_rate_constant_per_s": {"rev-vdW-DF2": [8.5, 9.5, 10.1], "r²SCAN+rVV10": [6.9, 8.1, 9.0], "optB88-vdW": [9.6, 10.3, 10.8], "RPBE": [9.2, 10.0, 10.6], "range": [2.7, 2.2, 1.8], "range_without_RPBE": [2.7, 2.2, 1.8]}}, "backward": {"rev-vdW-DF2_zero_point_change_to_the_top_eV": -0.03, "rev-vdW-DF2_prefactor_over_the_top_at_300_°C_per_s": "1.2e+13", "log10_rate_constant_per_s": {"rev-vdW-DF2": [0.9, 3.1, 4.6], "r²SCAN+rVV10": [-1.4, 1.2, 3.0], "optB88-vdW": [1.1, 3.3, 4.8], "RPBE": [1.8, 3.8, 5.3], "range": [3.2, 2.6, 2.3], "range_without_RPBE": [2.5, 2.1, 1.8]}}}, "in_rev-vdW-DF2": {"apart": {"CHNH2*": "C to 1 Al and 2 Co; N to 1 Co", "CH*": "C to 2 Al and 2 Co", "NH2*": "N to 1 Al and 1 Co"}, "along_the_path": {"before": {"eV_against_the_top_on_the_structures_mesh": -0.52, "parting_C1–N3_Å": 1.51, "bonded": "C to 1 Al and 2 Co; N to 1 Al"}, "top": {"eV_against_the_top_on_the_structures_mesh": 0.0, "parting_C1–N3_Å": 2.12, "bonded": "C to 2 Al and 2 Co; N to 1 Al"}, "after": {"eV_against_the_top_on_the_structures_mesh": -1.2, "parting_C1–N3_Å": 3.25, "bonded": "C to 2 Al and 2 Co; N to 1 Al and 1 Co"}}, "at_the_top": {"bonds_to_the_slab_Å": {"C1–Co(s)": [1.87, 1.87], "C1–Al(s)": [2.29, 2.5], "N3–Al(s)": [1.89]}, "own_bonds_Å": {"C1–H2": 1.1, "N3–H4": 1.02, "N3–H5": 1.02}, "bader_charge_e": -1.11, "bader_charges_e": {"C1": -0.66, "H2": 0.06, "N3": -1.23, "H4": 0.36, "H5": 0.36}, "work_function_eV": {"clean": 5.0, "with_it": 4.42}, "d_band_centre_of_the_bonded_atoms_when_clean_eV": -0.72, "largest_move_of_a_slab_atom_Å": 0.22, "wavenumbers_cm-1": "305i 117 196 400 487 527 543 605 620 638 934 1490 3009 3364 3475", "structure_Å": "C1 0.00 0.00 1.21; H2 -0.32 0.23 2.24; N3 1.58 -1.12 2.07; H4 2.14 -0.48 2.65; H5 1.17 -1.85 2.65; Al(s) -1.77 1.25 -0.04; Al(s) 1.68 -1.19 0.19; Co(s) 0.69 1.12 -0.12; Co(s) -0.82 -1.02 -0.12"}}, "run_times": ["a search for a fragment's poses with the learned potential PET-MAD (69 atoms): 177 s on 16 vCPUs (AMD EPYC).", "a search for a step's saddles with the learned potential PET-MAD (69 atoms): 710 s on 16 vCPUs (AMD EPYC).", "rev-vdW-DF2 search for a saddle and its ends in our DFT code, with the learned potential PET-MAD choosing the steps (69 atoms): 550 s on 16 vCPUs (AMD EPYC).", "rev-vdW-DF2 relaxation of a slab in our DFT code (64 atoms): 17 s on 16 vCPUs (AMD EPYC).", "rev-vdW-DF2 single point on a slab in our DFT code, with a search for lower electronic states, 3 runs (64 to 69 atoms): 11 to 360 s each on 16 vCPUs (AMD EPYC).", "r²SCAN+rVV10 single point on a slab in our DFT code, with a search for lower electronic states, 2 runs (64 to 69 atoms): 62 to 140 s each on 16 vCPUs (AMD EPYC).", "optB88-vdW single point on a slab in our DFT code, with a search for lower electronic states, 2 runs (64 to 69 atoms): 23 to 35 s each on 16 vCPUs (AMD EPYC).", "RPBE single point on a slab in our DFT code, with a search for lower electronic states, 2 runs (64 to 69 atoms): 15 to 33 s each on 16 vCPUs (AMD EPYC).", "searches for saddles and their ends with a learned potential, and not DFT (69 atoms): 18 s on one shared H100.", "rev-vdW-DF2 force constants of an adsorbate by finite differences in our DFT code (69 atoms): 297 s on 16 vCPUs (AMD EPYC)."]}